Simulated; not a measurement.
{"formula": "PtS2", "space_group": "P-3m1", "property": "the optical frequencies, with the atoms that move in each", "method": {"name": "lattice dynamics at Γ, starting from the crystal as relaxed in revTPSS", "program": "VASP 6.6.1", "run_in": "revTPSS", "as_run": ["VASP calculated the vibrations at Γ from displacements in revTPSS, for the relaxed crystal."], "in_general": "The harmonic frequencies at the zone centre of the primitive cell are calculated in the ground state's own method and magnetic order, for a metal or an insulator. They leave out the longitudinal shift, anharmonicity and the rest of the zone, so they can't show that a crystal is stable. Against 15 or more crystals' measurements, r²SCAN's and HSE06's highest frequency was typically 2 or 3% off, more if soft. Our DFT code gives the force constants, or VASP the forces on displaced atoms, from which our own scripts take them. The scripts impose the crystal's symmetry and the acoustic sum rule, and find the modes."}, "notes": ["VASP calculated the vibrations at Γ from displacements in revTPSS, for the relaxed crystal."], "caution": "Some of these results are doubtful; see the notes after them.", "structure": {"cell": {"a": 3.535, "c": 6.997}, "sites": [["Pt", "1a", 0, 0, 0], ["S", "2d", "1/3", "2/3", 0.1769]], "relaxed_in": "revTPSS", "starting_structure": "a measured one from the Crystallography Open Database"}, "values": {"lowest_optical_vibration_at_Γ_in_cm⁻¹": 296, "highest_vibration_at_Γ_without_the_longitudinal_shift_in_cm⁻¹": 330}, "notes_on_the_results": {"notes": ["Optical vibrations at Γ in cm⁻¹, each with the element that has the largest share of its kinetic energy: 296 (×2, 100% S), 313 (×2, 75% S), 323 (75% S), 330 (100% S). In a polar crystal these are the transverse frequencies.", "Each element's frequency in cm⁻¹, if one of its atoms moved in every primitive cell, all in step, with the other atoms held, as a root mean square over sites and directions: Pt 157 and S 292. That leaves out the forces between an atom and its own copies, the nearest 3.5 Å away, so an atom that moved alone could be far faster. The root mean square of all the frequencies at Γ, with the three acoustic ones as zero, is 255 cm⁻¹."], "on_the_method": {"caveats": ["Its layers, chains or molecules are all but unbound in this functional, so its volume probably depends on where the relaxation stopped."]}}, "run_times": {"this_calculation": ["VASP, revTPSS forces in one displaced cell for Γ phonons, 3 runs (3 atoms, 243 k-points): 42 to 52 s each on 16 vCPUs (Intel Xeon), summing to 2.4 min."]}}